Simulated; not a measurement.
{"formula": "CaCu3Co4O12", "space_group": "Im-3", "property": "surface energy and work function", "of": {"face": "(1 0 0)", "terminations": ["CaCu3O4, with 2 O at 1.24 Å beneath it as cut", "2 O, with 2 O at 0.11 Å and 4 Co at 0.53 Å beneath it as cut"]}, "method": {"name": "r²SCAN+U (U = 2.3 eV on Co) on a slab", "program": "dft", "known_error": "In our r²SCAN tests on four faces of Fe and Ni, work functions were 0.25 to 1.0 eV too low, and Fe's mean surface energy matched measurement; other magnets' are untested. No slab in those tests had a U."}, "notes": ["The slab was started in the crystal's magnetic order, and no other was tried at the face.", "The surface stress is rough: in our test on one face of a metal, it went from 0.8 to 1.9 N/m with the mesh and the thickness.", "The cut breaks 8.0 Ca–O (2.52 to 2.53 Å), 8.0 Co–O (1.90 Å) and 8.0 Cu–O (1.83 to 1.84 Å) bonds per nm², for the two new faces together.", "The slab's two sides differ, so its energy and stress are their means, and any pair of numbers is in the order of the terminations.", "With a U, the d or f electrons at a face may have several states, and no other was sought.", "The slab is bare and stoichiometric. A learned potential (PET-OMat) chose its cut and starting positions, from which r²SCAN+U relaxed it, with its middle held. A reconstruction may have been missed, and no other thickness was tried.", "The remaining notes are on the crystal's structure and ground state.", "r²SCAN binds monovalent Cu in oxides too weakly against divalent Cu and the metal, by about 0.1 eV for each Cu atom in our test against measurement. So it makes Cu₂O unstable against CuO and Cu, though the real one is stable.", "r²SCAN+U can choose the wrong magnetic order, or give one to a crystal that really has none."], "caution": "The crystal's structure or ground state is in some doubt; see the notes after the results.", "values": {"mean_surface_energy_J_per_m2": 1.4, "work_function_eV": [4.77, 6.54], "mean_tensile_surface_stress_averaged_over_directions_N_per_m": 0.2, "outer_atoms_move_out_from_slab_middle_A": [{"Ca": 0.15, "Cu": {"least": -0.74, "greatest": 0.01}, "O": 0.02}, {"O": 0.15}]}, "structure": {"cell": {"a": 7.089}, "sites": [["Ca", "2a", 0, 0, 0], ["Cu", "6b", 0, 0.5, 0.5], ["Co", "8c", 0.25, 0.25, 0.25], ["O", "24g", 0, 0.1751, 0.3095]], "relaxed_in": "r²SCAN+U (U = 2.3 eV on Co)", "starting_structure": "a calculated one from the Materials Project", "slab": {"atoms": 60, "thickness_A": 10.7, "surface_cell": {"a": 7.08, "b": 7.08, "gamma": 90.0}}}, "ground_state": {"method": "r²SCAN+U", "program": "dft", "energy_above_hull_meV_per_atom": 47, "magnetic_order": "ferromagnetic"}, "notes_on_the_results": {"notes": ["Relaxing forms new Cu–O bonds of 1.88 Å in place of severed ones.", "The remaining notes are on the crystal's structure and ground state.", "One compound that might be among its lowest competing phases, Cu₅Co₁₉O₃₂ (structure by analogy, space group R3m, with 56 atoms in its primitive cell), went uncalculated, so the energy above the hull may be too low.", "In its magnetic order, a distortion strains the crystal by up to 0.2%, which is averaged out in the structure that is given.", "The ground state's Fermi level lies about 0.2 eV below a gap of about 0.5 eV, with 1 hole between them for every 20 atoms.", "The crystal comes out as a metal with its U, which suits insulators: a U favours moments, and an order of charges or orbitals that would open a gap can be missed."]}, "run_times": {"this_property": ["The learned potential PET-OMat, first guess at the structure, which DFT may not use (20 atoms): 8 s on 4 vCPUs (AMD EPYC).", "The learned potential PET-OMat, screening and relaxations of candidate slabs, 4 runs: from 64 s (at most 96 atoms, 1 face) to 4.8 min (at most 135 atoms, 4 faces) on 16 vCPUs (AMD EPYC), summing to 9.5 min.", "r²SCAN+U relaxation in a fixed cell, 3 runs (spin-polarised, cell with vacuum): from 6.5 min (60 atoms, 36 k-points, 6 steps) to 21 min (60 atoms, 36 k-points, 11 steps) on 16 vCPUs (AMD EPYC), summing to 43 min.", "r²SCAN+U single point, 6 runs (spin-polarised): from 2.9 min (20 atoms, 1,053 k-points) to 20 min (80 atoms, 54 k-points, cell with vacuum) on 16 vCPUs (AMD EPYC), summing to 64 min.", "Together these used 31 vCPU-hours.", "These runs were for 3 cuts of its faces together."]}}